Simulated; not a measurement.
{"formula": "RhNb3S6", "space_group": "P-1", "property": "optical response and colour of a metal", "method": {"name": "r²SCAN", "program": "dft", "known_error": "In our tests on 21 metals, its reflectance near 633 nm missed the measured one by 4 percentage points in the median, but by 19 to 28 in copper, TiN and AuAl₂, and in an earlier test by 38 in VN."}, "notes": ["The spectrum is that of independent particles, without local fields or spin–orbit coupling. The free electrons' damping isn't calculated, but taken as 0.1 eV. The transitions between bands are smeared by 0.1 eV, and their lifetimes, which would smooth peaks and dips, are left out.", "A reflectance is a flat surface's at normal incidence, and the colour is that of its mirror reflection in daylight. They and ε are means over polarisations. The film is free-standing and has that mean ε, and the sunlight is AM1.5G. The sphere is far smaller than the wavelength, and a value for a range is a mean over photon energy."], "structure": {"cell": {"a": 5.86, "b": 5.934, "c": 6.752, "alpha": 89.61, "beta": 65.05, "gamma": 60.37}, "sites": [["Rh", "1a", 0, 0, 0], ["Nb", "1g", 0, 0.5, 0.5], ["Nb", "2i", 0.3776, 0.7775, 0.4853], ["S", "2i", 0.1635, 0.2406, 0.755], ["S", "2i", 0.155, 0.0835, 0.2554], ["S", "2i", 0.4983, 0.5896, 0.7765]], "relaxed_in": "r²SCAN", "starting_structure": "a calculated one from the Alexandria database"}, "values": {"unscreened_plasma_energy_of_free_electrons_eV": null, "polarisation_of_plasmon_and_onset": "none, as they are those of the mean ε", "lowest_plasmon_eV": null, "interband_onset_eV": null, "reflectance_percent": {"450 nm": 39, "550 nm": 38, "633 nm": 42, "650 nm": 43}, "permittivity_at_633_nm": {"ε1": 3.2, "ε2": 13}, "interband_ε2": {"0.5 eV": 42, "0.75 eV": 34, "1 eV": 26, "1.25 eV": 20, "1.5 eV": 18, "2 eV": 12, "3 eV": 10, "5 eV": 8.7}, "colour_CIELAB": {"L*": 69, "a*": 3, "b*": 0, "C*": 3}, "sunlight_absorbed_by_an_opaque_piece_percent": 54, "daylight_through_a_10_nm_film_percent": 37, "width_of_hyperbolic_range_eV": 0.0, "absorption_of_a_small_sphere_in_water_um2_per_um3": {"400 to 700 nm": 16, "700 to 1350 nm": 6.5}, "mean_interband_ε2_from_800_to_2500_nm": 27}, "ground_state": {"method": "r²SCAN", "program": "dft", "energy_above_hull_meV_per_atom": 90, "magnetic_order": "none"}, "notes_on_the_results": {"notes": ["In this method it is a semimetal, whose few free carriers depend on how the Fermi level is smeared. Their plasma energy comes out about 1.4 eV (1.8 at 32° from c, 1.3 at 40° from b and 1.2 at 50° from b), which is too rough to count as a value, and the plasmon gets none either.", "The mean ε₂ of the transitions between bands is already over 1 at 0.3 eV, the lowest energy that is looked at, so no onset is given.", "At 633 nm, depending on the polarisation, the reflectance runs from 38 to 45%, a contrast of 6 points by the unrounded values.", "The absorption of a small sphere of it in water has no strong, clear peak between 0.5 and 5 eV, but rises to 37 μm² per μm³ by 5 eV. The sphere's plasmon needs ε₁ near −3.5 and a small ε₂.", "From 6.20 eV to 7.94 eV, ε₁ is negative for one polarisation and positive for another, and that is the widest of several such stretches. But to count as hyperbolic it has to be larger in size than ε₂ in both, and no such range is 0.05 eV wide. Within that stretch it comes nearest at 6.45 eV, where ε is −1.3 + 8.0i at 14° from b and 1.6 + 9.5i nearly perpendicular to the ab plane.", "The remaining notes are on the crystal's structure and ground state.", "The crystal lies 90 meV per atom above another structure of this formula, one built by analogy with a form of CoNb₃S₆, in space group P6_322."]}, "run_times": {"this_property": ["r²SCAN single point with independent-particle optics (10 atoms, 432 k-points, 120 bands, k·p interpolation between the k-points): 1.7 min on 16 vCPUs (Intel Xeon)."]}}